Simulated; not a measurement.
{"formula": "BaCu2S2", "space_group": "Pnma", "property": "quasiparticle band gap", "method": {"name": "G₀W₀ from r²SCAN with the DFT code's correction for the incomplete basis, without phonons or spin–orbit coupling, but for the values that name the coupling", "program": "The DFT code, with the basis correction from", "known_error": "In our tests on 40 compounds of Cu, G₀W₀ from r²SCAN with the basis correction and the self-energy's diagonal alone missed 26 measured band gaps by 0.3 eV on average (by 14% in the median) and by 0.8 at worst, and was too wide in 6 and too narrow in 20. It lay from 0.19 eV below to 0.78 eV above the 14 measured optical gaps, which excitons can lower, and differed from them by 7% in the median. Spin–orbit coupling was included in those tests."}, "notes": ["For the gap with spin–orbit coupling, each band edge is moved as the coupling moves it in r²SCAN.", "Coordinates of k are in the reciprocal axes of the conventional cell.", "The remaining notes are on the crystal's structure and ground state.", "A real form can lie above another if it is made at high pressure or temperature. DFT can also misrank two forms, as r²SCAN puts rutile above anatase, and hcp Co above bcc."], "values": {"band_gap_eV": 2.16, "gap_type": "indirect, but nearly direct", "valence_top_at": "Γ", "conduction_bottom_at": "near k = (0.11, 0, 0)", "least_direct_gap_eV": 2.18, "least_direct_gap_at": "Γ", "numerical_error_eV": 0.25, "quasiparticle_weight_at_valence_top": 0.72, "quasiparticle_weight_at_conduction_bottom": 0.79, "gap_between_the_same_states_in_r²SCAN_eV": 1.33, "gap_between_the_same_states_with_bare_exchange_eV": 9.5, "band_gap_with_spin_orbit_eV": 2.15, "least_direct_gap_with_spin_orbit_eV": 2.17}, "measured": ["Measured: band gap 2.3 eV (α)."], "structure": {"cell": {"a": 9.238, "b": 4.026, "c": 10.356}, "sites": [["Ba", "4c", 0.2394, 0.25, 0.1759], ["Cu", "4c", 0.0567, 0.25, 0.8858], ["Cu", "4c", 0.0828, 0.25, 0.4561], ["S", "4c", 0.3433, 0.25, 0.4586], ["S", "4c", 0.4814, 0.25, 0.8332]], "relaxed_in": "r²SCAN", "starting_structure": "a measured one from the Crystallography Open Database"}, "ground_state": {"method": "r²SCAN", "program": "dft", "energy_above_hull_meV_per_atom": 9, "band_gap_eV": 1.33, "magnetic_order": "none"}, "notes_on_the_results": {"notes": ["At their nearest, the two edges' k-points lie 0.08 Å⁻¹ apart.", "On 32 k-points, with the screening and the empty bands cut off at 100 eV, G₀W₀'s gap is an unconverged 1.65 eV between the final edge states. Extrapolating the mesh, from 20 and 32 points, changes that by 0.00 eV. The DFT code's own correction for the incomplete basis, taken from two further runs on that finer mesh, one without it and one with it and with the program's own choice of bands and screening cutoff, changes it by +0.50 eV. An edge lies between the mesh's points, where the correction is interpolated. The numerical error is about ±0.25 eV, mostly from the basis. The basis's share of that error isn't measured for this crystal, but is taken as 40% of the correction, and at least 0.25 eV.", "The compact d levels of Cu converge very slowly with the basis in GW, so where they form a band edge, the gap rests on the DFT code's correction for that basis, and may be off by a few tenths of an eV.", "Spin–orbit coupling changes r²SCAN's gap by under 0.02 eV.", "As is usual, this G₀W₀ takes only the self-energy's diagonal, and linearises the quasiparticle equation. The weights Z are from the runs without the basis correction.", "The DFT code gives the quasiparticle levels and their correction for the basis, and our own scripts extrapolate them in k-points and interpolate them onto a denser mesh of k-points.", "The remaining notes are on the crystal's structure and ground state.", "The crystal lies 9 meV per atom above another structure of this formula, one from our own calculations in space group P2_1/c."]}, "run_times": {"this_property": ["G₀W₀@r²SCAN quasiparticle energies with their ground state (20 atoms, 20 k-points, 995 bands, 100 eV screening cutoff): 93 s on 16 vCPUs (Intel Xeon).", "G₀W₀@r²SCAN quasiparticle energies with their ground state (20 atoms, 32 k-points, 995 bands, 100 eV screening cutoff): 30 s on 60 vCPUs (AMD EPYC).", "r²SCAN single point with band energies, 2 runs (20 atoms, 24 k-points): 11 s (bands at 2 k-points) and 16 s (bands at 10 k-points) on 4 vCPUs (Intel Xeon).", "G₀W₀@r²SCAN quasiparticle energies without the basis correction, with their ground state (20 atoms, 32 k-points, 995 bands, 100 eV screening cutoff): 18 min on 4 vCPUs (Intel Xeon).", "G₀W₀@r²SCAN quasiparticle energies with the basis correction, with their ground state (20 atoms, 32 k-points, 628 bands, 100 eV screening cutoff): 16 min on 4 vCPUs (Intel Xeon).", "r²SCAN+SOC single point with band energies (20 atoms, 24 k-points, with a search for the band edges over many further k-points): 34 s on 16 vCPUs (Intel Xeon).", "Together these used 3.4 vCPU-hours."]}}